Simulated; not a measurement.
{"formula": "Sc3MgGa2", "space_group": "P4/mmm", "property": "plasma frequency and Fermi velocity", "method": {"name": "r²SCAN", "program": "The DFT code and BoltzTraP2 26.3.1", "known_error": "In our tests on 28 metals, its plasma frequencies missed the measured ones by 13% in the median and were mostly too high, most of all in the magnets Fe and FeSn, at 1.7 and 2.6 times the measured."}, "notes": ["BoltzTraP2 interpolated the bands from 7182 irreducible k-points. The sums over the Fermi surface are at 300 K, without spin–orbit coupling. The plasma frequency is Drude's, unscreened. All electrons are taken to have one mean free path λ, which isn't calculated. Correlations that make electrons heavier are left out."], "values": {"plasma_frequency_eV": 2.72, "rms_fermi_velocity_1e5_m_per_s": 3.16, "resistivity_times_mean_free_path_1e-16_ohm_m2": 22.7, "lowest_plasma_frequency_eV": 2.13, "highest_plasma_frequency_eV": 2.97, "resistivity_times_mean_free_path_along_best_axis_1e-16_ohm_m2": 18.6, "resistivity_times_mean_free_path_along_worst_axis_1e-16_ohm_m2": 40.6}, "structure": {"cell": {"a": 3.424, "c": 10.213}, "sites": [["Sc", "1a", 0, 0, 0], ["Sc", "2g", 0, 0, 0.3163], ["Mg", "1d", 0.5, 0.5, 0.5], ["Ga", "2h", 0.5, 0.5, 0.1633]], "relaxed_in": "r²SCAN", "starting_structure": "a calculated one from the Alexandria database"}, "ground_state": {"method": "r²SCAN", "program": "dft", "energy_above_hull_meV_per_atom": 84, "magnetic_order": "none"}, "notes_on_the_results": {"notes": ["The plasma frequency is 2.97 eV in the ab plane and 2.13 along c, with a root mean square of 2.72. On their own k-mesh, these sums have 0.57 states per eV and atom at the Fermi level.", "The resistivity times λ is 18.6 × 10⁻¹⁶ Ω m² in the ab plane and 40.6 along c, with a harmonic mean of 22.7."]}, "run_times": {"this_property": ["r²SCAN single point with band energies, 2 runs (6 atoms, 384 k-points): 10 s (bands at 72 k-points) and 16 s (bands at 180 k-points) on 4 vCPUs (Intel Xeon).", "r²SCAN single point with band energies, 14 runs (6 atoms, 384 k-points): from 4 s (bands at 424 k-points) to 27 s (bands at 1,436 k-points) on 16 vCPUs, summing to 2.3 min.", "BoltzTraP2, band interpolation and Boltzmann transport, 5 runs (6 atoms, 7 bands): from 4 s (72 irreducible k-points) to 59 s (2,730 irreducible k-points) on 4 vCPUs (AMD EPYC), summing to 84 s.", "BoltzTraP2, band interpolation and Boltzmann transport (6 atoms, 7 bands, 7,182 irreducible k-points): 6.0 min on 32 vCPUs (AMD EPYC).", "Together these used 3.9 vCPU-hours."]}}